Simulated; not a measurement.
{"formula": "Cr2UO6", "space_group": "P-31m", "property": "lattice thermal conductivity", "of": {"temperature_K": 300}, "method": {"name": "the phonons' Boltzmann equation with three-phonon, four-phonon and isotope scattering but none by spins, and wave-like tunnelling between branches, on forces from r²SCAN+U", "program": "The DFT code, phono3py 4.13 and FourPhonon 1.3, with our own scripts for the force constants", "known_error": "In our test of r²SCAN near 300 K on 44 crystals that are bonded in three dimensions, it lay typically 13% above single crystals' measured values and 50% above polycrystals', and one in ten was off by a factor of 2. None of those was a metal or a magnet, or held hydrogen."}, "notes": ["The conductivity is a mean over directions, for the perfect lattice as it is at 0 K, whether or not that survives to this temperature.", "The force constants were fitted to the forces in 52 randomly displaced supercells, with Born charges found by perturbation theory with PBEsol+U, on the crystal as relaxed in that, with a U of 2.8 eV on Cr.", "The forces are those of the antiferromagnetic state that was calculated, at 0 K. Heat that the spins carry is left out, and so is their scattering of phonons. That scattering would lower the lattice's part, above all where the spins are disordered. In our test at 300 K, MnF₂, MnO and MnTe, and NiO and Fe₂O₃ with a U, came out at 0.7 to 1.4 times their measured conductivities, but Cr₂O₃ at 3.4 times.", "The strongest bonds set the cubic forces' share, which says little of a loosely held atom.", "The carriers' medians are weighted by the heat that each mode carries, and that of the free path needn't be the product of the other two. These medians follow whichever modes still carry the heat, so more scattering can raise them.", "Branches are counted from the lowest at each wavevector.", "The phonons' mesh has 1,331 wavevectors, and a listed mode's share of the heat is that of all its equivalent wavevectors together. The modes nearest Γ also stand for the longer waves that the mesh misses, so their shares, and those of the lowest frequencies, depend on the mesh.", "Tunnelling between branches is in the conductivity, and is left out of the shares of the heat and of the medians.", "The grains' walls are taken to scatter every phonon. The values by axis within one grain include tunnelling.", "The crystal is taken as perfectly ordered, and any mixing of its elements on one kind of site, as in a solid solution, would usually lower the conductivity, and greatly if their masses differ widely.", "The heat capacity and the diffusivity too are the vibrations' alone.", "Wavevectors q are in the reciprocal axes of the conventional cell.", "The vibrations are calculated without spin–orbit coupling, which can shift them with such heavy atoms.", "The remaining notes are on the crystal's structure and ground state.", "The measured crystal that matches it was made under high pressure, and may be only metastable at normal pressure.", "In our tests on oxides, the gap in r²SCAN with a U missed measured ones by 0.5 eV on average, and was about as often too wide as too narrow.", "With spin–orbit coupling a gap in r²SCAN+U is usually too narrow, so it needn't be nearer the real one than the gap without.", "r²SCAN+U can choose the wrong magnetic order, or give one to a crystal that really has none."], "values": {"conductivity_W_per_m_K": 25, "conductivity_by_axis_W_per_m_K": {"a": 25, "b": 25, "c": 27}, "isotopically_pure_conductivity_W_per_m_K": 25, "conductivity_in_100_nm_grains_W_per_m_K": 13, "conductivity_by_axis_within_one_100_nm_grain_W_per_m_K": {"a": 13, "b": 13, "c": 13}, "frequency_below_which_heat_is_carried_in_100_nm_grains_cm-1": {"50%": 110, "90%": 298}, "percent_of_heat_by_the_lowest_three_branches_in_100_nm_grains": 67, "lattice_thermal_diffusivity_mm2_per_s": 9.0, "isochoric_heat_capacity_MJ_per_m3_K": 2.81, "heat_carriers": {"median_free_path_nm": 96, "median_speed_km_per_s": 3.3, "median_lifetime_ps": 25, "percent_of_heat_capacity_that_carries_half_the_heat": 1.3}, "frequency_below_which_heat_is_carried_cm-1": {"50%": 81, "90%": 230}, "percent_of_heat_by_frequency_cm-1": {"0 to 50": 26, "50 to 100": 39, "100 to 150": 16, "150 to 200": 5, "200 to 250": 5, "250 to 300": 3, "300 to 350": 2, "over 350": 3}, "percent_of_heat_by_branch": {"1": 31, "2": 28, "3": 23, "4": 3, "5": 2, "6": 3, "7 to 27": 10}, "modes_that_carry_the_most_heat": [{"branch": 3, "at": "q = (1/11, 0, 0)", "equivalent_wavevectors": 6, "frequency_cm-1": 47, "speed_km_per_s": 6.5, "lifetime_ps": 84, "percent_of_heat": 4.7}, {"branch": 3, "at": "q = (1/11, 0, 1/11)", "equivalent_wavevectors": 12, "frequency_cm-1": 66, "speed_km_per_s": 6.6, "lifetime_ps": 40, "percent_of_heat": 4.0}, {"branch": 1, "at": "q = (1/11, 0, 1/11)", "equivalent_wavevectors": 12, "frequency_cm-1": 29, "speed_km_per_s": 3.0, "lifetime_ps": 190, "percent_of_heat": 3.9}, {"branch": 2, "at": "q = (1/11, 0, 1/11)", "equivalent_wavevectors": 12, "frequency_cm-1": 35, "speed_km_per_s": 3.8, "lifetime_ps": 91, "percent_of_heat": 3.0}, {"branch": 1, "at": "q = (1/11, 0, 0)", "equivalent_wavevectors": 6, "frequency_cm-1": 23, "speed_km_per_s": 3.3, "lifetime_ps": 170, "percent_of_heat": 2.5}, {"branch": 2, "at": "q = (1/11, 0, 0)", "equivalent_wavevectors": 6, "frequency_cm-1": 28, "speed_km_per_s": 4.0, "lifetime_ps": 110, "percent_of_heat": 2.4}, {"branch": 3, "at": "q = (0, 0, 1/11)", "equivalent_wavevectors": 2, "frequency_cm-1": 41, "speed_km_per_s": 6.2, "lifetime_ps": 120, "percent_of_heat": 2.1}, {"branch": 2, "at": "q = (1/11, 0, 2/11)", "equivalent_wavevectors": 12, "frequency_cm-1": 57, "speed_km_per_s": 4.1, "lifetime_ps": 47, "percent_of_heat": 1.4}], "heat_capacity_weighted_anharmonic_linewidth_percent_of_frequency": 0.67, "cubic_forces_at_classical_thermal_displacements_percent_of_harmonic": 14, "four_phonon_percent_of_heat_carrying_phonons_scattering": 2, "tunnelling_percent_of_conductivity": 1}, "structure": {"cell": {"a": 4.991, "c": 4.651}, "sites": [["Cr", "2c", "1/3", "2/3", 0], ["U", "1b", 0, 0, 0.5], ["O", "6k", 0.3405, 0, 0.2343]], "relaxed_in": "r²SCAN+U (U = 1 eV on Cr and 1 eV on uranium)", "starting_structure": "a measured one from the Crystallography Open Database"}, "ground_state": {"method": "r²SCAN+U", "program": "dft", "energy_above_hull_meV_per_atom": 0, "magnetic_order": "antiferromagnetic"}, "notes_on_the_results": {"notes": ["The conductivity would be 2% higher without four-phonon scattering, and unchanged in the relaxation-time approximation.", "Our own correction for the longest sound waves, which phono3py's mesh samples poorly, gives 11% of the conductivity.", "By the fitted force constants, the lowest optical mode at Γ is 201 cm⁻¹, with 61% of its kinetic energy on O and 30% on U; and the lowest mode of the waves that double the cell, at L, is 82 cm⁻¹, moving the atoms mostly perpendicular to c, with 74% of its kinetic energy on U, 15% on Cr and 11% on O. A mode can be low because its atoms are heavy, so these shares needn't show which atom is held most loosely.", "A separate calculation of its harmonic spectrum, by frozen waves, found no imaginary mode at its own wavevectors."]}, "run_times": {"this_property": ["Drawing of randomly displaced supercells: 2 s on 4 vCPUs (AMD EPYC).", "r²SCAN+U single point, 56 runs (spin-polarised): from 47 s (54 atoms, 2×2×2 k-mesh) to 6.0 min (90 atoms, 18 k-points) on 16 vCPUs (AMD EPYC), summing to 2.0 h.", "PBEsol+U single point, 2 runs (18 atoms, spin-polarised): 9 s (48 k-points) and 29 s (256 k-points) on 4 vCPUs (AMD EPYC).", "PBEsol+U relaxation (18 atoms, 48 k-points, spin-polarised, 6 steps): 26 s on 4 vCPUs (AMD EPYC).", "PBEsol+U single point with band energies, 2 runs (18 atoms, 256 k-points, spin-polarised): 10 s (bands at 28 k-points) and 14 s (bands at 56 k-points) on 16 vCPUs (AMD EPYC).", "PBEsol+U DFPT permittivity and Born charges with their ground state (18 atoms, 150 k-points, 600-point k-mesh for the field's response in a reduced basis, spin-polarised): 3.1 min on 16 vCPUs (AMD EPYC).", "phono3py and FourPhonon, phonon Boltzmann transport with three-phonon scattering and randomly sampled four-phonon processes, after a fit of force constants to given forces (9 atoms, 1,331 three-phonon q-points): 4.5 min on 16 vCPUs (AMD EPYC).", "Together these used 35 vCPU-hours."]}}